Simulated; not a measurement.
{"formula": "Mn2V2O7", "space_group": "C2/m", "property": "Bader charges", "method": {"name": "r²SCAN+U (U = 1.7 eV on Mn and 1 eV on V), with Bader's analysis of the density", "program": "our DFT code", "known_error": "In our tests on over 100 crystals, our DFT code's and VASP's mean charges of an element differed by 0.01 e in the median, and by about 0.3 e at most, in perchlorates, where our DFT code's match a calculation with all the electrons."}, "notes": ["Sites are numbered by element in the order of the structure's list, and are given only where an element's atoms differ by 0.05 e or more.", "A Bader charge is not an oxidation state: in a salt it's usually smaller, and in an alloy it also counts how the atoms share the space.", "Our own script averages the atoms' charges, and gives any maximum of the density on a bond between two like atoms of a non-metal or metalloid to those atoms.", "The remaining notes are on the crystal's structure and ground state.", "In our tests on oxides of divalent Mn or Ni, the gap in r²SCAN with a U was mostly too narrow, by up to 1.8 eV.", "r²SCAN+U can choose the wrong magnetic order, or give one to a crystal that really has none."], "structure": {"cell": {"a": 6.584, "b": 8.742, "c": 4.983, "beta": 102.82}, "sites": [["Mn", "4g", 0, 0.311, 0], ["V", "4i", 0.2394, 0, 0.4013], ["O", "2c", 0, 0, 0.5], ["O", "4i", 0.4134, 0, 0.7189], ["O", "8j", 0.2324, 0.1624, 0.21]], "relaxed_in": "r²SCAN+U (U = 1.7 eV on Mn and 1 eV on V)", "starting_structure": "a measured one from the Crystallography Open Database"}, "values": {"mean_charges_e": {"Mn": 1.64, "V": 2.31, "O": -1.13}, "charges_of_unlike_sites_e": {"O1": -1.06, "O2": -1.18, "O3": -1.12}, "mean_basin_volumes_Å3": {"Mn": 10.3, "V": 7.2, "O": 15.0}}, "ground_state": {"method": "r²SCAN+U", "program": "our DFT code", "energy_above_hull_meV_per_atom": 0, "magnetic_order": "ferromagnetic"}, "run_times": {"this_property": ["Our DFT code, r²SCAN+U single point with Bader charges (11 atoms, 288 k-points, spin-polarised): 32 s on 16 vCPUs (Intel Xeon)."]}}